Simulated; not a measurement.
{"formula": "Li3Cr2UTe6", "space_group": "C2/m", "property": "electric field gradients and quadrupole couplings", "method": {"name": "r²SCAN+rVV10", "program": "dft", "known_error": "In our tests on 74 crystals, none a known magnet or with a U, 83 quadrupole couplings lay typically 10% from the measured ones, but small ones can be far off, and in four salts with nearly degenerate d orbitals Fe's Mössbauer splittings were mostly 1.6 to 3 times too large."}, "notes": ["The gradients are for atoms at rest. Vzz is the tensor's principal value of largest size. A coupling is the size of eQVzz/h, for the isotope's tabulated quadrupole moment Q (Stone, IAEA, INDC(NDS)-0833, 2021). A site's number counts its element's sites in the structure's order.", "Spin–orbit coupling is left out, which can move the gradients at and beside U and Te. In our tests it moved some heavy elements' by next to nothing, and Bi's in Bi₂Se₃ by over half.", "The gradients are those of the magnetic state, whose order, uneven filling of the orbitals or slight distortion can give a site a gradient or an asymmetry that the structure's symmetry forbids. Where it makes a site's atoms differ, the largest is given. An NQR line leaves out the hyperfine field of that order, which would split it.", "The remaining notes are on the crystal's structure and ground state.", "A partly filled 5f shell has several states in r²SCAN, and a calculation can end in one that is up to 0.1 eV per atom above the lowest, with another gap and another ranking of the magnetic orders. In our tests, r²SCAN's volumes for metals with moments on uranium ran from 4% too small to 7% too large.", "DFT can miss strong correlation in the 5f bands of uranium, so the real states at the Fermi level may be quite different.", "r²SCAN+rVV10 can give a metal moments that are too large, or that the real one lacks, and can choose the wrong order."], "caution": "Some of these results are doubtful; see the notes after them.", "structure": {"cell": {"a": 7.124, "b": 12.322, "c": 7.298, "beta": 108.94}, "sites": [["Li", "2a", 0, 0, 0], ["Li", "4g", 0, 0.3414, 0], ["Cr", "4h", 0, 0.1673, 0.5], ["U", "2d", 0, 0.5, 0.5], ["Te", "4i", 0.2181, 0, 0.7406], ["Te", "8j", 0.2391, 0.1812, 0.26]], "relaxed_in": "r²SCAN+rVV10", "starting_structure": "a calculated one from the Alexandria database"}, "values": {"sites": {"Li1": {"Vzz_1e21_V_per_m2": -0.09, "asymmetry": 0.17, "Vzz_axis": "towards a neighbouring Te", "isotope": "7Li", "quadrupole_coupling_size_MHz": 0.089, "highest_NQR_line_MHz": 0.045}, "Li2": {"Vzz_1e21_V_per_m2": 0.04, "asymmetry": 0.08, "Vzz_axis": "towards a neighbouring Te", "isotope": "7Li", "quadrupole_coupling_size_MHz": 0.041, "highest_NQR_line_MHz": 0.021}, "Cr": {"Vzz_1e21_V_per_m2": -0.47, "asymmetry": 0.05, "isotope": "53Cr", "quadrupole_coupling_size_MHz": 1.69, "highest_NQR_line_MHz": 0.844}, "U": {"Vzz_1e21_V_per_m2": null}, "Te1": {"Vzz_1e21_V_per_m2": -18.8, "asymmetry": 0.23}, "Te2": {"Vzz_1e21_V_per_m2": -19.8, "asymmetry": 0.24}}}, "ground_state": {"method": "r²SCAN+rVV10", "program": "dft", "energy_above_hull_meV_per_atom": 32, "magnetic_order": "ferromagnetic", "kind_of_order_is_decided_in_this_method": false}, "notes_on_the_results": {"notes": ["In 10²¹ V/m², Vzz comes out as +1.92 (asymmetry 0.73) at U. That isn't given as a value, since the f shell may be partly filled, and this calculation can't be relied on for which of its orbitals are filled.", "At Cr, Te1 and Te2, a coarser mesh of k-points may change the gradient by up to a quarter, or by 0.04 × 10²¹ V/m² where it is small.", "The remaining notes are on the crystal's structure and ground state.", "The ground state's moments on uranium are the spins alone, without the orbital moments that spin–orbit coupling brings. The real moments on uranium, and their order, may be quite different, and in many such metals they vanish.", "The magnetic order is undecided, since the lowest states are too close to rank with confidence.", "The ground state's bands, in r²SCAN+rVV10, touch or overlap only slightly, and that functional can close a real gap.", "Spin–orbit coupling takes the ground state's density of states at the Fermi level from 0.09 to 0.12 per eV per atom."]}, "run_times": {"this_property": ["r²SCAN+rVV10 single point with electric field gradients, 2 runs (12 atoms, spin-polarised): 2.0 min (288 k-points) and 3.9 min (648 k-points) on 16 vCPUs (Intel Xeon)."]}}